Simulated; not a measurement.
{"formula": "C17H23Cl2N3O2Zn", "space_group": "P1", "property": "band gap under pressure", "method": {"name": "r²SCAN+rVV10, from cells of slightly less and more volume with the shape and atoms relaxed, at 0 K", "program": "dft", "known_error": "In our tests of r²SCAN on nine mostly stiff crystals without moments, the gap's dE/d ln V was on average 1.0 eV from the measured one and its dE/dP 7 meV per GPa, though a soft crystal's error per GPa can be many times that."}, "notes": ["Its molecules, chains or layers are only weakly bound to one another, so the modulus, and any slope per GPa, is rough.", "The remaining notes are on the crystal's structure and ground state.", "In a crystal of molecules, the gap in r²SCAN+rVV10 was typically 35 to 45% narrower than by G₀W₀ in our tests."], "caution": "Some of these results are doubtful; see the notes after them.", "structure": {"cell": {"a": 7.337, "b": 8.311, "c": 8.531, "alpha": 113.54, "beta": 97.68, "gamma": 101.83}, "sites": [["N", "1a", 0, 0, 0], ["N", "1a", 0.1818, 0.7454, 0.882], ["N", "1a", 0.4445, 0.8314, 0.7201], ["H", "1a", 0.0642, 0.5586, 0.4627], ["H", "1a", 0.0383, 0.277, 0.8865], ["H", "1a", 0.1127, 0.179, 0.4364], ["H", "1a", 0.1407, 0.363, 0.1897], ["H", "1a", 0.2576, 0.1487, 0.2825], ["H", "1a", 0.3016, 0.3628, 0.4609], ["H", "1a", 0.2596, 0.777, 0.3887], ["H", "1a", 0.3184, 0.3607, 0.7743], ["H", "1a", 0.3785, 0.7978, 0.2279], ["H", "1a", 0.3918, 0.6219, 0.29], ["H", "1a", 0.4467, 0.1164, 0.6123], ["H", "1a", 0.5405, 0.1308, 0.4376], ["H", "1a", 0.6046, 0.5721, 0.4543], ["H", "1a", 0.6178, 0.9846, 0.1121], ["H", "1a", 0.6934, 0.8815, 0.426], ["H", "1a", 0.6986, 0.1883, 0.6401], ["H", "1a", 0.7268, 0.9639, 0.7389], ["H", "1a", 0.8085, 0.6858, 0.6369], ["H", "1a", 0.7945, 0.0687, 0.3129], ["H", "1a", 0.8198, 0.1728, 0.0239], ["H", "1a", 0.8759, 0.3743, 0.4409], ["H", "1a", 0.8583, 0.467, 0.2877], ["H", "1a", 0.8522, 0.505, 1.004], ["Zn", "1a", 0.2451, 0.9847, 0.8477], ["C", "1a", 0.0343, 0.7036, 0.9485], ["C", "1a", 0.0546, 0.2974, 0.2548], ["C", "1a", 0.0789, 0.4108, 0.8888], ["C", "1a", 0.1878, 0.2431, 0.3645], ["C", "1a", 0.2356, 0.4556, 0.8235], ["C", "1a", 0.2805, 0.6246, 0.8205], ["C", "1a", 0.3887, 0.7644, 0.34], ["C", "1a", 0.4304, 0.6869, 0.7432], ["C", "1a", 0.5638, 0.0945, 0.5469], ["C", "1a", 0.5684, 0.896, 0.482], ["C", "1a", 0.6078, 0.851, 0.6385], ["C", "1a", 0.6568, 0.6688, 0.5936], ["C", "1a", 0.7691, 0.0124, 0.1702], ["C", "1a", 0.9042, 0.1287, 0.1065], ["C", "1a", 0.9576, 0.4316, 0.3674], ["C", "1a", 0.9475, 0.8533, 0.0181], ["C", "1a", 0.9755, 0.5355, 0.9528], ["O", "1a", 0.5518, 0.5879, 0.6916], ["O", "1a", 0.8168, 0.8383, 0.1098], ["Cl", "1a", 0.0627, 0.9698, 0.6077], ["Cl", "1a", 0.4638, 0.246, 0.0389]], "relaxed_in": "r²SCAN+rVV10", "starting_structure": "a measured one from the Crystallography Open Database"}, "values": {"gap_slope_with_pressure_meV_per_GPa": -82.1, "gap_slope_with_log_volume_eV": 0.87, "least_direct_gap_slope_with_log_volume_eV": 0.37, "hydrostatic_bulk_modulus_GPa": 10.6}, "ground_state": {"method": "r²SCAN+rVV10", "program": "dft", "energy_above_hull_meV_per_atom": 170, "band_gap_eV": 2.89, "magnetic_order": "none"}, "notes_on_the_results": {"notes": ["With 2% less and more volume (steps of 0.02 in ln V), and the shape and atoms relaxed, the pressure changes by +0.23 and −0.19 GPa, which is a bulk modulus of 10.6 GPa. Each 1% of volume changes a by 0.26%, b by 0.28% and c by 0.35%, and the angles too.", "The r²SCAN+rVV10 gap changes by −18 meV when squeezed and by +17 meV when stretched, so dE/d ln V is 0.87 eV and dE/dP is −82.1 meV per GPa.", "The least direct gap changes by −8 meV when squeezed and by +7 meV when stretched, so its dE/d ln V is 0.37 eV and its dE/dP is −34.7 meV per GPa.", "A slope of under 1 eV in the volume is within the method's error, so even its sign is unsure.", "The remaining notes are on the crystal's structure and ground state.", "Its volume ends 6% smaller than in the measured structure from which it began. The calculation leaves out thermal and zero-point expansion."]}, "run_times": {"this_property": ["r²SCAN+rVV10 relaxation in a fixed cell, 11 runs (48 atoms, 96 k-points): from 52 s (1 step) to 7.5 min (10 steps) on 16 vCPUs (Intel Xeon), summing to 29 min.", "r²SCAN+rVV10 single point with band energies, 3 runs (48 atoms, bands at 53 k-points): from 29 s (3×3×3 k-mesh) to 53 s (36 k-points) on 16 vCPUs (Intel Xeon), summing to 2.0 min.", "Together these used 8.2 vCPU-hours."]}}